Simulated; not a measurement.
{"material": "amorphous Ga₃₀In₁₀Te₆₀", "nominal_atomic_percent": {"Ga": 30.0, "In": 10.0, "Te": 60.0}, "how_its_cells_were_made": "A learned potential (a NEP) cooled 6 melts of about 100 atoms (starting temperature 1200 K) at 0.7 K/ps, under 0.3 GPa, and another, PET-MAD, annealed them. VASP, in r²SCAN+rVV10 without spin, then relaxed each glass's atoms and volume at 0 K. The melts were cooled under a load, which was chosen to bring six trial glasses near their measured densities. So fast a quench leaves more disorder than a real glass has, and the composition may really crystallise or unmix.", "cell": "Number 6 of 6. One cell's values scatter about the glass's.", "atoms_in_the_cell": {"Ga": 30, "In": 10, "Te": 60}, "structure": {"method": "A learned potential's quench, last relaxed in r²SCAN+rVV10 by our DFT code.", "cubic_cell_side_angstrom": 14.879, "positions_angstrom": {"Ga": [[5.89, 3.4, 8.83], [8.26, 2.88, 11.26], [14.06, 5.49, 7.67], [9.76, 1.87, 8.44], [13.85, 4.94, 4.52], [13.07, 12.2, 5.01], [7.94, 5.84, 2.5], [9.55, 12.82, 7.12], [0.88, 1.83, 2.34], [3.11, 10.13, 2.79], [10.79, 10.09, 9.96], [9.37, 12.28, 13.52], [0.08, 8.69, 5.38], [5.61, 4.59, 4.75], [5.43, 8.05, 4.9], [5.55, 9.13, 11.53], [8.41, 14.12, 1.15], [5.29, 8.74, 0.89], [11.52, 12.72, 1.27], [4.22, 14.86, 2.38], [4.26, 3.79, 0.63], [2.09, 13.62, 6.97], [13.39, 6.81, 11.54], [6.79, 5.95, 13.41], [12.06, 3.64, 11.34], [0.65, 12.63, 1.04], [11.23, 8.43, 6.18], [11.75, 7.57, 2.62], [1.61, 13.79, 10.23], [11.92, 10.01, 13.12]], "In": [[4.39, 11.31, 8.12], [2.91, 10.84, 12.93], [2.74, 5.61, 6.98], [10.86, 5.32, 14.24], [2.32, 0.63, 13.56], [7.32, 1.04, 5.35], [7.49, 9.71, 8.01], [0.53, 4.3, 13.74], [11.37, 1.28, 4.42], [14.02, 0.36, 8.35]], "Te": [[10.56, 1.48, 10.98], [1.74, 4.17, 1.47], [3.22, 12.51, 1.47], [10.52, 5.17, 2.26], [11.12, 12.51, 9.12], [13.26, 9.42, 10.85], [4.3, 5.4, 13.52], [9.34, 9.95, 12.21], [6.47, 11.31, 10.09], [8.02, 14.83, 7.87], [10.8, 0.4, 1.43], [5.65, 10.54, 13.86], [14.26, 4.63, 10.1], [5.13, 2.57, 6.38], [0.35, 10.97, 13.97], [2.81, 8.15, 1.14], [9.79, 8.14, 8.44], [9.15, 11.51, 1.25], [12.74, 3.19, 13.87], [0.04, 0.23, 0.37], [3.04, 8.77, 11.09], [13.32, 2.86, 2.96], [1.64, 11.61, 8.69], [0.79, 7.59, 7.7], [11.86, 5.76, 6.23], [12.09, 2.12, 7.24], [12.04, 12.63, 13.54], [8.34, 3.82, 13.75], [4.48, 13.2, 6.08], [7.59, 7.56, 0.57], [6.66, 14.12, 3.23], [14.37, 7.18, 3.23], [3.55, 6.23, 4.33], [0.63, 3.77, 6.21], [1.82, 2.72, 11.89], [2.01, 0.94, 8.51], [4.7, 1.21, 0.1], [1.83, 10.52, 4.96], [4.96, 8.56, 7.44], [7.96, 11.28, 5.83], [11.43, 8.16, 0.07], [4.02, 5.13, 9.33], [6.0, 1.72, 10.82], [14.01, 14.1, 10.86], [10.19, 9.13, 3.94], [8.49, 4.21, 8.89], [7.68, 14.24, 13.52], [3.53, 13.51, 11.96], [13.16, 10.17, 6.71], [14.66, 14.14, 5.72], [9.2, 2.97, 4.84], [10.87, 6.02, 11.44], [6.36, 3.68, 2.36], [2.68, 1.17, 4.07], [13.54, 11.46, 2.51], [7.56, 6.42, 5.09], [0.18, 7.01, 13.48], [10.74, 13.42, 4.81], [7.13, 7.11, 11.12], [5.74, 10.03, 3.23]]}}, "density": {"method": "The volume that VASP's r²SCAN+rVV10 gave after the learned potential's quench.", "known_error": "It was about 4% under the measured density in 32 chalcogenide glasses and films.", "g_per_cm3": 5.49}, "thermal_conductivity": {"method": "Calculated by the harmonic theory of Allen and Feldman, in r²SCAN+rVV10 without spin, by our plane-wave PAW DFT code. That relaxed the cell's atoms again at its volume, to 0.003 eV/Å, and found its force constants by perturbation theory, at 420 eV and Γ. They were interpolated to 4×4×4 wavevectors, with the long-ranged forces of the Born charges. A mode's diffusivity sums its couplings to the others by the heat flux, and we gave that sum's delta function a Gaussian's standard deviation of 0.37 meV, which is four spacings of the lower half of the modes. The modes have Bose–Einstein statistics, and the structure is frozen at every temperature. Anharmonicity, the long free paths of sound waves, any electrons' heat and a film's interfaces are left out.", "known_error": "It usually reads low, and it failed its check on changes. For about 35 chalcogenide glasses and films at room temperature, it gave a median of about 0.75 of the measured value, and 0.6 to 1.15 for eight in ten. Most bulk selenides read about 0.7, as did Ge₂Sb₂Te₅, the best-measured film, while one laboratory's films and two Te-rich glasses mostly read high. It followed the changes among bulk Ge–Ga–Se glasses, but among like tellurides it did worse than assuming none. Other temperatures are unchecked, and many such glasses soften or crystallise below 600 K.", "at_300_k_w_per_m_k": 0.152, "along_x_y_and_z_at_300_k_w_per_m_k": [0.155, 0.143, 0.158], "by_temperature_w_per_m_k": {"100 K": 0.139, "150 K": 0.147, "200 K": 0.15, "250 K": 0.151, "300 K": 0.152, "400 K": 0.153, "500 K": 0.153, "600 K": 0.154}}, "dielectric_response": {"method": "Perturbation theory in r²SCAN+rVV10 by our DFT code, on one shifted k-point, with the ions' part from the harmonic modes at Γ. One soft mode can dominate that part in a cell.", "known_error": "These weren't checked against measurements, and defect levels in a quenched cell's gap can inflate them. In 99 chalcogenide cells the electronic constant was a median 6% above that of a method in VASP, and the static one 9%. In this cell, the program warned that the k-points may be too few for this response.", "electronic_dielectric_constant": 9.92, "static_dielectric_constant": 14.3, "mean_born_charges_e": {"Ga": 2.42, "In": 2.9, "Te": -1.69}}, "run_times": ["r²SCAN+rVV10 relaxation, perturbation theory with a field and Allen–Feldman sums in our DFT code (100 atoms): 4,620 s on 16 vCPUs (AMD EPYC)."]}